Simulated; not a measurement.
{"formula": "Cu5Au6Ge", "space_group": "Cmmm", "property": "relaxed structure and formation energy", "method": {"name": "r²SCAN", "program": "dft", "known_error": "On alloys and other crystals with few anions or none in our tests, it missed measured formation enthalpies by 0.05 eV per atom and volumes by 1.5% on average. Its competing phases and elements may have used any of our builds. Put on one zero, their energies agreed within 0.13 meV per atom in nine of ten, but about one magnetic run in fifty ended in another state."}, "notes": ["The values with spin–orbit coupling rest on a further run, with no atom moved. All the others leave it out.", "The hull is built from a list of measured and predicted phases of these elements, in the same method. Most of those were relaxed by a learned potential and then loosely by DFT, which in a few left the potential's cell as it was.", "In our tests the cohesive energies of 22 transition metals missed by 0.4 eV per atom on average, and a compound carries its elements' errors in proportion.", "The states at the Fermi level are averaged over about 0.1 eV.", "A label such as Cu1 counts that element's sites, in the structure's order.", "The formation energy is relative to fcc Cu, fcc Au and diamond Ge.", "Our list of phases has no other structure of this formula, so none was compared."], "structure": {"cell": {"a": 4.167, "b": 12.524, "c": 6.896}, "sites": [["Cu", "2a", 0, 0, 0], ["Cu", "4i", 0, 0.3332, 0], ["Cu", "4j", 0, 0.3287, 0.5], ["Au", "4l", 0, 0.5, 0.2429], ["Au", "8n", 0, 0.1685, 0.2449], ["Ge", "2d", 0, 0, 0.5]], "relaxed_in": "r²SCAN", "before_relaxation": {"source": "a calculated one from the Alexandria database", "space_group": "P2/m", "cell": {"a": 4.263, "b": 6.855, "c": 6.681, "beta": 106.85}, "sites": [["Cu", "1a", 0, 0, 0], ["Cu", "2m", 0.331, 0, 0.6684], ["Cu", "2n", 0.3259, 0.5, 0.6587], ["Au", "2j", 0.5, 0.2439, 0], ["Au", "4o", 0.1716, 0.2453, 0.3374], ["Ge", "1b", 0, 0.5, 0]]}}, "values": {"formation_energy_eV_per_atom": 0.008, "energy_above_hull_meV_per_atom": 56, "cohesive_energy_eV_per_atom": 3.65, "band_gap_eV": 0.0, "states_at_fermi_level_per_eV_per_atom": 0.31, "unenhanced_sommerfeld_coefficient_mJ_per_K2_per_mol_of_atoms": 0.73, "density_g_per_cm3": 14.51, "volume_Å3_per_atom": 15.0, "magnetic_order": "none", "formation_energy_with_spin_orbit_eV_per_atom": -0.001, "band_gap_with_spin_orbit_eV": 0.0, "states_at_fermi_level_with_spin_orbit_per_eV_per_atom": 0.32, "dimensions_of_bonding": 3, "is_polar": false, "nearest_neighbours_Å": {"Cu–Au": 2.67, "Au–Ge": 2.74}, "neighbours": {"Cu1": "8 Au (4 at 2.67 and 4 at 2.70 Å) and 4 Cu at 2.95 Å [cuboctahedron]", "Cu2": "8 Au (2 at 2.67 and 6 at 2.68 Å) and 4 Cu at 2.95 Å [cuboctahedron]", "Cu3": "8 Au (2 at 2.67, 4 at 2.73 and 2 at 2.78 Å), 2 Cu at 2.87 Å and 2 Ge at 2.99 Å [cuboctahedron]", "Au1": "6 Cu (2 at 2.67, 2 at 2.68 and 2 at 2.78 Å), 2 Ge at 2.74 Å and 4 Au at 2.97 Å", "Au2": "7 Cu at 2.67 to 2.73 Å, 1 Ge at 2.75 Å and 4 Au (2 at 2.92 and 2 at 2.97 Å)", "Ge": "8 Au (4 at 2.74 and 4 at 2.75 Å) and 4 Cu at 2.99 Å [cuboctahedron]"}, "lowest_mixture_of_other_formulas": [{"formula": "CuAu", "space_group": "P4/mmm", "share_of_atoms": 0.5, "formation_energy_eV_per_atom": -0.055, "structure_is_from": "the Materials Project"}, {"formula": "Cu2Au3", "space_group": "I4/mmm", "share_of_atoms": 0.417, "formation_energy_eV_per_atom": -0.05, "structure_is_from": "Alexandria"}, {"formula": "Ge", "share_of_atoms": 0.083}], "energy_above_that_mixture_meV_per_atom": 56}, "notes_on_the_results": {"notes": ["DFT reaches this structure both by itself and after a learned potential has taken the relaxation's first steps. No distortion of lower symmetry was looked for, except any that an order of spins or orbitals brings, so the crystal may be unstable against one.", "The crystal's relaxation began in space group P2/m with 12 atoms in the primitive cell, and ended within 0.03 Å of the higher symmetry of space group Cmmm.", "No lower state came from starting with parallel spins."]}, "run_times": {"relaxation_and_ground_state": ["The learned potential PET-MAD, first guess at the structure, which DFT may not use (12 atoms): 11 s on 4 vCPUs (Intel Xeon).", "r²SCAN single point, 3 runs (12 atoms): from 12 s (48 k-points, spin-polarised) to 31 s (192 k-points, light settings) on 4 vCPUs, summing to 63 s.", "r²SCAN single point, 2 runs (12 atoms, 192 k-points, spin-polarised, light settings): 16 to 24 s each on 16 vCPUs (Intel Xeon).", "r²SCAN relaxation, 6 runs (12 atoms): from 11 s (84 k-points, 5 steps) to 85 s (480 k-points, 7 steps) on 16 vCPUs (Intel Xeon), summing to 3.5 min.", "r²SCAN single point with band energies (12 atoms, 240 k-points, bands at 344 k-points): 38 s on 16 vCPUs (Intel Xeon).", "r²SCAN single point with density of states (12 atoms, 126 k-points, 1,008-point k-mesh for the density of states): 20 s on 16 vCPUs (Intel Xeon).", "r²SCAN+SOC single point with density of states (12 atoms, 126 k-points, 1,008-point k-mesh for the density of states): 45 s on 16 vCPUs (AMD EPYC).", "Together these used 99 vCPU-minutes."]}}